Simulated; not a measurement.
{"formula": "Ti12In3Sb", "space_group": "Pmmm", "property": "Mössbauer parameters", "of": {"nucleus": "121Sb"}, "method": {"name": "r²SCAN", "program": "dft", "known_error": "In our tests its isomer shifts missed 16 measured ones by 0.5 mm/s on average, and its quadrupole couplings missed 83 measured ones of various elements, three of them Sb's, by 10% in the median."}, "notes": ["The parameters are for atoms at rest. Velocities are for the γ ray of 37.13 keV. The coupling is eQVzz, for the ground level's tabulated quadrupole moment Q of −543 mb (Stone, IAEA, INDC(NDS)-0833, 2021).", "The hyperfine field rests on the calculated magnetic order, leaves out its orbital and dipolar parts, and isn't given as a value. At Sb in Pd₂MnSb it was 15% too large (Phys. Rev. C 13, OSTI 7362589).", "The isomer shift is against InSb, from the density at the nucleus by a straight line that is fitted to the measured shifts of 16 sites. In our tests that line put InSb itself at +0.47 mm/s, and not at zero. How well it ranks similar crystals hasn't been tested.", "Spin–orbit coupling is left out, which can move the gradients at and beside In and Sb. In our tests it moved some heavy elements' by next to nothing, and Bi's in Bi₂Se₃ by over half.", "The gradients are those of the magnetic state, whose order, uneven filling of the orbitals or slight distortion can give a site a gradient or an asymmetry that the structure's symmetry forbids.", "The remaining notes are on the crystal's structure and ground state.", "r²SCAN can give a metal moments that are too large, or that the real one lacks, and can choose the wrong order."], "caution": "The crystal's structure or ground state is in some doubt; see the notes after the results.", "structure": {"cell": {"a": 5.246, "b": 5.244, "c": 10.494}, "sites": [["Ti", "2m", 0, 0.2521, 0], ["Ti", "2n", 0, 0.2513, 0.5], ["Ti", "2s", 0.5, 0, 0.1237], ["Ti", "2s", 0.5, 0, 0.3713], ["Ti", "4x", 0.2481, 0.5, 0.2516], ["In", "1f", 0.5, 0.5, 0], ["In", "2q", 0, 0, 0.2498], ["Sb", "1h", 0.5, 0.5, 0.5]], "relaxed_in": "r²SCAN", "starting_structure": "a calculated one from the Alexandria database"}, "values": {"sites": {"Sb": {"isomer_shift_mm_per_s": 2.76, "quadrupole_coupling_mm_per_s": -0.61, "Vzz_1e21_V_per_m2": 1.38, "asymmetry": 0.35, "Vzz_axis": "along b", "contact_hyperfine_field_T": null}}}, "ground_state": {"method": "r²SCAN", "program": "dft", "energy_above_hull_meV_per_atom": 13, "magnetic_order": "antiferromagnetic", "kind_of_order_is_decided_in_this_method": false}, "notes_on_the_results": {"notes": ["At Sb the calculation gives a contact hyperfine field of zero.", "By Löwdin's projections, Sb's valence shell holds 1.51 s and 3.92 p electrons, of which the p orbital along the axis of Vzz holds 1.30 electrons, and the two across it 1.31 each on average. These counts move charge from anions to cations, so they compare only between sites with like neighbours, and to about 0.03 electron. In our tests an imbalance of under 0.2 electron followed the gradient poorly. In a few test crystals an s electron was worth about −19 mm/s of shift, and a p electron +1.", "The remaining notes are on the crystal's structure and ground state.", "The magnetic order is undecided, since the lowest states are too close to rank with confidence.", "In its magnetic order, a distortion shifts atoms by up to 0.02 Å, which is averaged out in the structure that is given."]}, "run_times": {"this_property": ["r²SCAN single point with electric field gradients, 2 runs (32 atoms, spin-polarised): 2.0 min (108 k-points) and 3.0 min (192 k-points) on 16 vCPUs (AMD EPYC).", "r²SCAN single point (32 atoms, 150 k-points, spin-polarised): 2.3 min on 16 vCPUs (AMD EPYC).", "Together these used 1.9 vCPU-hours."]}}